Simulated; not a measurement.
{"formula": "YCu6Ga6", "space_group": "Immm", "property": "relaxed structure and formation energy", "method": {"name": "r²SCAN", "program": "dft", "known_error": "On alloys and other crystals with few anions or none in our tests, it missed measured formation enthalpies by 0.05 eV per atom and volumes by 1.5% on average. Its competing phases and elements may have used any of our builds. Put on one zero, their energies agreed within 0.13 meV per atom in nine of ten, but about one magnetic run in fifty ended in another state."}, "notes": ["A learned potential took the relaxation's first steps, and DFT finished it. No distortion of lower symmetry was looked for, except any that an order of spins or orbitals brings, so the crystal may be unstable against one.", "The hull is built from a list of measured and predicted phases of these elements, in the same method. Most of those were relaxed by a learned potential and then loosely by DFT, which in a few left the potential's cell as it was.", "In our tests the cohesive energies of 22 transition metals missed by 0.4 eV per atom on average, and a compound carries its elements' errors in proportion.", "The states at the Fermi level are averaged over about 0.1 eV.", "A label such as Cu1 counts that element's sites, in the structure's order.", "The formation energy is relative to hcp Y (ferromagnetic in r²SCAN, unlike the real metal; the moments lower that metal by about 40 meV per Y atom), fcc Cu and α-Ga.", "Our list of phases has no other structure of this formula, so none was compared."], "structure": {"cell": {"a": 5.117, "b": 8.429, "c": 8.622}, "sites": [["Y", "2a", 0, 0, 0], ["Cu", "4h", 0, 0.2664, 0.5], ["Cu", "8k", 0.25, 0.25, 0.25], ["Ga", "4g", 0, 0.3474, 0], ["Ga", "4i", 0, 0, 0.3482], ["Ga", "4j", 0.5, 0, 0.1957]], "relaxed_in": "r²SCAN", "before_relaxation": {"source": "a calculated one from the Alexandria database", "space_group": "Immm", "cell": {"a": 5.172, "b": 8.555, "c": 8.715}, "sites": [["Y", "2a", 0, 0, 0], ["Cu", "4h", 0, 0.2673, 0.5], ["Cu", "8k", 0.25, 0.25, 0.25], ["Ga", "4g", 0, 0.3467, 0], ["Ga", "4i", 0, 0, 0.3482], ["Ga", "4j", 0.5, 0, 0.1941]]}}, "values": {"formation_energy_eV_per_atom": -0.305, "energy_above_hull_meV_per_atom": 0, "cohesive_energy_eV_per_atom": 3.73, "band_gap_eV": 0.0, "states_at_fermi_level_per_eV_per_atom": 0.22, "unenhanced_sommerfeld_coefficient_mJ_per_K2_per_mol_of_atoms": 0.51, "density_g_per_cm3": 7.94, "volume_Å3_per_atom": 14.3, "magnetic_order": "none", "dimensions_of_bonding": 3, "is_polar": false, "nearest_neighbours_Å": {"Cu–Cu": 2.51, "Cu–Ga": 2.51, "Ga–Ga": 2.57, "Y–Ga": 2.93}, "neighbours": {"Y": "8 Ga (2 at 2.93, 2 at 3.00 and 4 at 3.06 Å) and 12 Cu (4 at 3.23 and 8 at 3.27 Å)", "Cu1": "4 Cu at 2.51 Å, 6 Ga (2 at 2.59, 2 at 2.60 and 2 at 2.73 Å) and 2 Y at 3.23 Å [distorted icosahedron]", "Cu2": "6 Ga (2 at 2.51, 2 at 2.61 and 2 at 2.64 Å), 4 Cu (2 at 2.51 and 2 at 2.56 Å) and 2 Y at 3.27 Å [icosahedron]", "Ga1": "7 Ga (1 at 2.57, 2 at 2.92 and 4 at 3.15 Å), 6 Cu (4 at 2.64 and 2 at 2.73 Å) and 1 Y at 2.93 Å", "Ga2": "6 Cu (2 at 2.60 and 4 at 2.61 Å), 7 Ga (1 at 2.62, 2 at 2.88 and 4 at 3.15 Å) and 1 Y at 3.00 Å", "Ga3": "6 Cu (4 at 2.51 and 2 at 2.59 Å), 4 Ga (2 at 2.88 and 2 at 2.92 Å) and 2 Y at 3.06 Å"}, "lowest_mixture_of_other_formulas": [{"formula": "Cu10Ga7", "space_group": "C2/m", "share_of_atoms": 0.398, "formation_energy_eV_per_atom": -0.121, "structure_is_by_analogy": true}, {"formula": "YCuGa3", "space_group": "I4mm", "share_of_atoms": 0.385, "formation_energy_eV_per_atom": -0.542, "structure_is_by_analogy": true}, {"formula": "Cu9Ga4", "space_group": "P-43m", "share_of_atoms": 0.217, "formation_energy_eV_per_atom": -0.118, "structure_is_from": "the Materials Project"}], "energy_above_that_mixture_meV_per_atom": -23}, "notes_on_the_results": {"notes": ["The relaxed crystal is itself among the listed phases, one built by analogy with a form of YCu₆Al₆.", "No lower state came from starting with parallel spins."]}, "run_times": {"relaxation_and_ground_state": ["The learned potential PET-MAD, first guess at the structure, which DFT may not use (13 atoms): 13 s on 4 vCPUs (AMD EPYC).", "r²SCAN single point, 4 runs (13 atoms): from 11 s (180 k-points, light settings) to 22 s (180 k-points, spin-polarised, light settings) on 4 vCPUs (AMD EPYC), summing to 67 s.", "r²SCAN single point (13 atoms, 500 k-points): 12 s on 16 vCPUs (AMD EPYC).", "r²SCAN relaxation, 2 runs (13 atoms): 13 s (256 k-points, 5 steps) and 15 s (500 k-points, 4 steps) on 16 vCPUs (AMD EPYC).", "r²SCAN single point with band energies (13 atoms, 256 k-points, bands at 228 k-points): 19 s on 16 vCPUs (AMD EPYC).", "Together these used 21 vCPU-minutes."]}}